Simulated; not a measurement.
{"formula": "FeNiRh4In2", "space_group": "P4/mmm", "property": "plasma frequency and Fermi velocity", "method": {"name": "r²SCAN", "program": "The DFT code and BoltzTraP2 26.3.1", "known_error": "In our tests on 28 metals, its plasma frequencies missed the measured ones by 13% in the median and were mostly too high, most of all in the magnets Fe and FeSn, at 1.7 and 2.6 times the measured."}, "notes": ["BoltzTraP2 interpolated the bands from 1208 irreducible k-points. The sums over the Fermi surface are at 300 K, without spin–orbit coupling. The plasma frequency is Drude's, unscreened. All electrons are taken to have one mean free path λ, which isn't calculated. Correlations that make electrons heavier are left out.", "These are the figures of the magnetic order that is given, and can change much with that order.", "The remaining notes are on the crystal's structure and ground state.", "r²SCAN puts the magnetic metals Cr, Fe and Co too low in energy beside many of their compounds, so one that has been made can seem unstable, most of all where that element is among its competing phases.", "r²SCAN can give a metal moments that are too large, or that the real one lacks, and can choose the wrong order."], "caution": "The crystal's structure or ground state is in some doubt; see the notes after the results.", "values": {"plasma_frequency_eV": 4.05, "rms_fermi_velocity_1e5_m_per_s": 6.18, "resistivity_times_mean_free_path_1e-16_ohm_m2": 25.5, "lowest_plasma_frequency_eV": 3.95, "highest_plasma_frequency_eV": 4.1, "resistivity_times_mean_free_path_along_best_axis_1e-16_ohm_m2": 23.6, "resistivity_times_mean_free_path_along_worst_axis_1e-16_ohm_m2": 30.3, "spin_polarisation_of_current_percent": 89}, "structure": {"cell": {"a": 4.37, "c": 6.178}, "sites": [["Fe", "1a", 0, 0, 0], ["Ni", "1d", 0.5, 0.5, 0.5], ["Rh", "4i", 0, 0.5, 0.2486], ["In", "1b", 0, 0, 0.5], ["In", "1c", 0.5, 0.5, 0]], "relaxed_in": "r²SCAN", "starting_structure": "a calculated one from the Open Quantum Materials Database"}, "ground_state": {"method": "r²SCAN", "program": "dft", "energy_above_hull_meV_per_atom": 27, "magnetic_order": "ferromagnetic"}, "notes_on_the_results": {"notes": ["The plasma frequency is 4.10 eV in the ab plane and 3.95 along c, with a root mean square of 4.05.", "The resistivity times λ is 23.6 × 10⁻¹⁶ Ω m² in the ab plane and 30.3 along c, with a harmonic mean of 25.5.", "The mean plasma frequency is 3.95 eV for the majority spin and 0.93 eV for the minority spin, which add in squares. In these sums the two spins have 0.08 and 0.16 states per eV and atom, with root-mean-square velocities of 10.6 and 1.73 × 10⁵ m/s. With one relaxation time, the current's spin polarisation is 89%, in favour of the majority spin.", "The remaining notes are on the crystal's structure and ground state.", "In its magnetic order, a distortion shifts atoms by up to 0.01 Å, which is averaged out in the structure that is given.", "The search for the ground state has two passes, and its times and messages cover both. That descent is used where it ends clearly lower. The competing phases had no such descent, so a magnetic one may have a lower state too, which would raise the crystal against it.", "The filling of the orbitals can lower the symmetry, and so split sites and k-points that would be equivalent. The space group, polarity and names of k-points here are those of the structure with any slight distortion averaged out. To within 0.01 Å, the relaxed atoms themselves have the space group P2/m."]}, "run_times": {"this_property": ["r²SCAN single point with band energies, 7 runs (8 atoms, 756 k-points, spin-polarised): from 1.7 min to 3.4 min (both of those: bands at 320 k-points) on 4 vCPUs (Intel Xeon), summing to 17 min.", "BoltzTraP2, band interpolation and Boltzmann transport, 3 runs (8 atoms, 14 bands): from 33 s (1,208 irreducible k-points) to 42 s (185 irreducible k-points) on 4 vCPUs (AMD EPYC), summing to 1.9 min.", "Together these used 75 vCPU-minutes."]}}